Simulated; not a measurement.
{"formula": "CdZn2Se3", "space_group": "Cc", "property": "band gap", "method": {"name": "HSE06, without phonons or spin–orbit coupling, but for the values that name the coupling", "program": "dft", "known_error": "In our tests on 150 semiconductors to which it gave 1 to 4 eV, HSE06 missed the measured gap by 0.3 eV on average, and was up to about 1 eV too narrow in ionic ones."}, "notes": ["The change that spin–orbit coupling makes to the gap is from HSE06 made self-consistent with it.", "In our tests on 16 gaps under 4 eV, HSE06 with the coupling was 0.2 eV narrower than measured on average, and it can be 1 eV narrower in an ionic crystal."], "structure": {"cell": {"a": 7.084, "b": 12.315, "c": 7.062, "beta": 109.13}, "sites": [["Cd", "4a", 0, 0.0867, 0], ["Zn", "4a", 0.0005, 0.417, 0.0023], ["Zn", "4a", 0.0014, 0.2545, 0.5033], ["Se", "4a", 0.1068, 0.4184, 0.3697], ["Se", "4a", 0.1348, 0.2615, 0.8716], ["Se", "4a", 0.1374, 0.0938, 0.393]], "relaxed_in": "r²SCAN+rVV10", "starting_structure": "a calculated one from the Alexandria database"}, "values": {"band_gap_eV": 2.07, "gap_type": "direct", "valence_top_at": "Γ", "conduction_bottom_at": "Γ", "least_direct_gap_eV": 2.07, "band_gap_with_spin_orbit_eV": 1.94, "least_direct_gap_with_spin_orbit_eV": 1.94}, "ground_state": {"method": "r²SCAN+rVV10", "program": "dft", "energy_above_hull_meV_per_atom": 7, "band_gap_eV": 1.51, "magnetic_order": "none"}, "run_times": {"this_property": ["HSE06 single point with band energies, 2 runs (12 atoms): 51 s (18 k-points, bands at 2 k-points) and 2.3 min (36 k-points, bands at 1 k-point) on 16 vCPUs (AMD EPYC).", "r²SCAN+SOC single point with band energies (12 atoms, 3×3×3 k-mesh, with a search for the band edges over many further k-points): 4.0 min on 16 vCPUs (AMD EPYC).", "HSE06+SOC single point (12 atoms, 18 k-points): 6.4 min on 16 vCPUs (AMD EPYC).", "r²SCAN single point, 2 runs (12 atoms): 9 s (36 k-points) and 29 s (135 k-points) on 4 vCPUs (AMD EPYC).", "r²SCAN single point with band energies (12 atoms, 36 k-points, bands at 64 k-points): 10 s on 16 vCPUs (AMD EPYC).", "r²SCAN single point with band energies (12 atoms, 36 k-points, bands at 11 k-points): 36 s on 4 vCPUs (Intel Xeon).", "Together these used 3.7 vCPU-hours."]}}